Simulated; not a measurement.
{"material": "amorphous Sr₀.₇Sc₀.₃O₁.₁₅ on 4H-SiC", "family": "amorphous insulators on GaN and silicon carbide", "design": {"channel": "4H-SiC", "host": "Sr", "guest": "Sc", "share": 0.3, "nitrogen": 0}, "what": "one periodic stack of amorphous Sr₀.₇Sc₀.₃O₁.₁₅ and 4H-SiC(0001), with two interfaces", "formula": "Sc14Sr32C120H24O65Si120", "method": "Quenched from the melt with the learned potential PET-MAD, and partly relaxed in r²SCAN with the channel's inner planes held. The barriers use this stack's line-up, HSE06 edges for the channel, and dielectric-dependent PBE0 edges for the vibrating glass. The channel is two mirrored halves, whose backs are capped with hydrogen and face each other across a gap.", "check_against_measurements": {"summary": "Barriers for holes were compared with 18 photoemission values from three groups, mostly of simple oxides on GaN. A change of insulator within one group's values was 0.63 eV off, against 1.03 eV for predicting no change, but among the metal oxides alone it was hardly better than predicting no change. Barriers for electrons failed the same check (1.6 eV off, no better than no change), and oxynitrides, the interface's own dipole and the other properties are unchecked.", "properties": {"barrier for holes": {"bar": "missed, with an error in a change of 0.63 eV, where 0.5 was allowed and predicting no change gives 1.03", "least_change_taken_as_resolved": "0.65 eV"}}, "failed": {"barrier for electrons": "an error in a change of 1.63 eV, against a bar of 0.50 and 1.60 for predicting no change"}}, "known_limit": "Against 12 measured cases on GaN and SiC, ten of this method's conduction edges were within about 0.8 eV, as often high as low. MgO's was about 3 eV too low, and that of an oxide of Al and Ti 1.5 eV too high. So a change in the barrier for electrons between insulators was no better than predicting none.", "caveats": ["By our own rule, a cell is partly crystallised if its cations' strongest Bragg peak is over half a perfect crystal's. Glassy ones have 0.15 to 0.4 of it, and some lie between.", "The hybrid's gaps of these glasses can miss those of real films by about 2 eV either way. Silica's is 9.9 eV against a measured 8.9 (Afanas'ev and Stesmans, 2000), and MgO's barriers on GaN are 2.3 eV for holes and 0.1 for electrons, against a measured 1.2 and 2.8 (Supardan and colleagues, 2019)."], "quench_ps": 13.8, "partly_crystallised": false, "strongest_bragg_peak_of_the_cations": 0.278, "barriers_ev": {"electrons": 0.194, "holes": 1.472}, "r2scan_gap_at_one_k_point_ev": 1.405, "largest_force_left_ev_angstrom": 0.39, "structure_from_learned_potential": {"lattice_angstrom": [[9.228, 5.328, 0.0], [-9.228, 5.328, 0.0], [0.0, 0.0, 50.821]], "sites_fractional": [["Si", 0.9996, 0.5084, 0.541], ["Si", 0.1735, 0.8377, 0.5395], ["Si", 0.9975, 0.9958, 0.5413], ["Si", 0.1676, 0.3349, 0.5411], ["Si", 0.3358, 0.6664, 0.54], ["Si", 0.3395, 0.1693, 0.5413], ["Si", 0.5004, 0.5026, 0.5415], ["Si", 0.6659, 0.8347, 0.528], ["Si", 0.5004, 0.0002, 0.5373], ["Si", 0.6663, 0.3327, 0.539], ["Si", 0.8344, 0.6679, 0.541], ["Si", 0.828, 0.1653, 0.5407], ["C", 0.1704, 0.6688, 0.5273], ["C", 0.3361, 0.0032, 0.5263], ["C", 0.1658, 0.1651, 0.5288], ["C", 0.3344, 0.5004, 0.5276], ["C", 0.4975, 0.8323, 0.5252], ["C", 0.5017, 0.3378, 0.5275], ["C", 0.6676, 0.6673, 0.5269], ["C", 0.8349, 0.0029, 0.5269], ["C", 0.667, 0.1667, 0.5262], ["C", 0.8317, 0.5021, 0.5272], ["C", 0.0015, 0.8328, 0.5279], ["C", 0.9975, 0.3342, 0.529], ["Si", 0.1669, 0.6664, 0.4902], ["Si", 0.3334, 0.0011, 0.4896], ["Si", 0.1669, 0.1662, 0.4909], ["Si", 0.3328, 0.4991, 0.4903], ["Si", 0.4979, 0.8327, 0.4881], ["Si", 0.4995, 0.334, 0.4903], ["Si", 0.6667, 0.6649, 0.489], ["Si", 0.8354, 0.0023, 0.489], ["Si", 0.6671, 0.1676, 0.4895], ["Si", 0.8335, 0.5007, 0.4902], ["Si", 0.0008, 0.8332, 0.4904], ["Si", 0.9994, 0.3339, 0.4909], ["C", 0.1667, 0.5, 0.4774], ["C", 0.3333, 0.8333, 0.4774], ["C", 0.1667, 1.0, 0.4774], ["C", 0.3333, 0.3333, 0.4774], ["C", 0.5, 0.6667, 0.4774], ["C", 0.5, 0.1667, 0.4774], ["C", 0.6667, 0.5, 0.4774], ["C", 0.8333, 0.8333, 0.4774], ["C", 0.6667, 1.0, 0.4774], ["C", 0.8333, 0.3333, 0.4774], ["C", 0.0, 0.6667, 0.4774], ["C", 0.0, 0.1667, 0.4774], ["Si", 0.1667, 0.5, 0.4401], ["Si", 0.3333, 0.8333, 0.4401], ["Si", 0.1667, 1.0, 0.4401], ["Si", 0.3333, 0.3333, 0.4401], ["Si", 0.5, 0.6667, 0.4401], ["Si", 0.5, 0.1667, 0.4401], ["Si", 0.6667, 0.5, 0.4401], ["Si", 0.8333, 0.8333, 0.4401], ["Si", 0.6667, 1.0, 0.4401], ["Si", 0.8333, 0.3333, 0.4401], ["Si", 0.0, 0.6667, 0.4401], ["Si", 0.0, 0.1667, 0.4401], ["C", 0.1667, 0.6667, 0.4277], ["C", 0.3333, 0.0, 0.4277], ["C", 0.1667, 0.1667, 0.4277], ["C", 0.3333, 0.5, 0.4277], ["C", 0.5, 0.8333, 0.4277], ["C", 0.5, 0.3333, 0.4277], ["C", 0.6667, 0.6667, 0.4277], ["C", 0.8333, 0.0, 0.4277], ["C", 0.6667, 0.1667, 0.4277], ["C", 0.8333, 0.5, 0.4277], ["C", 0.0, 0.8333, 0.4277], ["C", 0.0, 0.3333, 0.4277], ["Si", 0.1667, 0.6667, 0.3906], ["Si", 0.3333, 0.0, 0.3906], ["Si", 0.1667, 0.1667, 0.3906], ["Si", 0.3333, 0.5, 0.3906], ["Si", 0.5, 0.8333, 0.3906], ["Si", 0.5, 0.3333, 0.3906], ["Si", 0.6667, 0.6667, 0.3906], ["Si", 0.8333, 0.0, 0.3906], ["Si", 0.6667, 0.1667, 0.3906], ["Si", 0.8333, 0.5, 0.3906], ["Si", 0.0, 0.8333, 0.3906], ["Si", 0.0, 0.3333, 0.3906], ["C", 1.0, 0.5, 0.3783], ["C", 0.1667, 0.8333, 0.3783], ["C", 0.0, 0.0, 0.3783], ["C", 0.1667, 0.3333, 0.3783], ["C", 0.3333, 0.6667, 0.3783], ["C", 0.3333, 0.1667, 0.3783], ["C", 0.5, 0.5, 0.3783], ["C", 0.6667, 0.8333, 0.3783], ["C", 0.5, 1.0, 0.3783], ["C", 0.6667, 0.3333, 0.3783], ["C", 0.8333, 0.6667, 0.3783], ["C", 0.8333, 0.1667, 0.3783], ["Si", 1.0, 0.5, 0.3411], ["Si", 0.1667, 0.8333, 0.3411], ["Si", 0.0, 0.0, 0.3411], ["Si", 0.1667, 0.3333, 0.3411], ["Si", 0.3333, 0.6667, 0.3411], ["Si", 0.3333, 0.1667, 0.3411], ["Si", 0.5, 0.5, 0.3411], ["Si", 0.6667, 0.8333, 0.3411], ["Si", 0.5, 1.0, 0.3411], ["Si", 0.6667, 0.3333, 0.3411], ["Si", 0.8333, 0.6667, 0.3411], ["Si", 0.8333, 0.1667, 0.3411], ["C", 0.1667, 0.6667, 0.3286], ["C", 0.3333, 0.0, 0.3286], ["C", 0.1667, 0.1667, 0.3286], ["C", 0.3333, 0.5, 0.3286], ["C", 0.5, 0.8333, 0.3286], ["C", 0.5, 0.3333, 0.3286], ["C", 0.6667, 0.6667, 0.3286], ["C", 0.8333, 0.0, 0.3286], ["C", 0.6667, 0.1667, 0.3286], ["C", 0.8333, 0.5, 0.3286], ["C", 0.0, 0.8333, 0.3286], ["C", 0.0, 0.3333, 0.3286], ["H", 0.1667, 0.6667, 0.3076], ["H", 0.3333, 0.0, 0.3076], ["H", 0.1667, 0.1667, 0.3076], ["H", 0.3333, 0.5, 0.3076], ["H", 0.5, 0.8333, 0.3076], ["H", 0.5, 0.3333, 0.3076], ["H", 0.6667, 0.6667, 0.3076], ["H", 0.8333, 0.0, 0.3076], ["H", 0.6667, 0.1667, 0.3076], ["H", 0.8333, 0.5, 0.3076], ["H", 0.0, 0.8333, 0.3076], ["H", 0.0, 0.3333, 0.3076], ["Si", 0.0064, 0.503, 0.9979], ["Si", 0.1657, 0.8339, 0.9988], ["Si", 0.9949, 0.9985, 0.0003], ["Si", 0.1661, 0.3325, 0.0075], ["Si", 0.3376, 0.6769, 0.9991], ["Si", 0.3296, 0.1636, 0.9991], ["Si", 0.5016, 0.5004, 0.9972], ["Si", 0.6689, 0.8354, 0.9976], ["Si", 0.4984, 0.0024, 0.9987], ["Si", 0.6688, 0.3341, 0.0072], ["Si", 0.833, 0.6633, 0.9981], ["Si", 0.8336, 0.168, 0.9987], ["C", 0.1678, 0.6688, 0.0121], ["C", 0.3317, 0.0003, 0.0122], ["C", 0.1663, 0.1655, 0.0132], ["C", 0.335, 0.5026, 0.011], ["C", 0.504, 0.8383, 0.0119], ["C", 0.4993, 0.3332, 0.0114], ["C", 0.6662, 0.6653, 0.0109], ["C", 0.8314, 0.0018, 0.0124], ["C", 0.6668, 0.1663, 0.0125], ["C", 0.8376, 0.5, 0.0123], ["C", 0.998, 0.8315, 0.0118], ["C", 0.0001, 0.3348, 0.0123], ["Si", 0.1671, 0.6678, 0.049], ["Si", 0.3327, 0.9992, 0.0491], ["Si", 0.1662, 0.1652, 0.0504], ["Si", 0.3348, 0.502, 0.0497], ["Si", 0.5007, 0.8346, 0.0489], ["Si", 0.4996, 0.3335, 0.0498], ["Si", 0.6669, 0.6671, 0.0485], ["Si", 0.8322, 0.9995, 0.0491], ["Si", 0.6662, 0.1651, 0.0501], ["Si", 0.8352, 0.5013, 0.0499], ["Si", 0.9991, 0.8326, 0.049], ["Si", 0.9994, 0.3336, 0.05], ["C", 0.1667, 0.5, 0.0618], ["C", 0.3333, 0.8333, 0.0618], ["C", 0.1667, 1.0, 0.0618], ["C", 0.3333, 0.3333, 0.0618], ["C", 0.5, 0.6667, 0.0618], ["C", 0.5, 0.1667, 0.0618], ["C", 0.6667, 0.5, 0.0618], ["C", 0.8333, 0.8333, 0.0618], ["C", 0.6667, 1.0, 0.0618], ["C", 0.8333, 0.3333, 0.0618], ["C", 0.0, 0.6667, 0.0618], ["C", 0.0, 0.1667, 0.0618], ["Si", 0.1667, 0.5, 0.0991], ["Si", 0.3333, 0.8333, 0.0991], ["Si", 0.1667, 1.0, 0.0991], ["Si", 0.3333, 0.3333, 0.0991], ["Si", 0.5, 0.6667, 0.0991], ["Si", 0.5, 0.1667, 0.0991], ["Si", 0.6667, 0.5, 0.0991], ["Si", 0.8333, 0.8333, 0.0991], ["Si", 0.6667, 1.0, 0.0991], ["Si", 0.8333, 0.3333, 0.0991], ["Si", 0.0, 0.6667, 0.0991], ["Si", 0.0, 0.1667, 0.0991], ["C", 0.1667, 0.6667, 0.1115], ["C", 0.3333, 0.0, 0.1115], ["C", 0.1667, 0.1667, 0.1115], ["C", 0.3333, 0.5, 0.1115], ["C", 0.5, 0.8333, 0.1115], ["C", 0.5, 0.3333, 0.1115], ["C", 0.6667, 0.6667, 0.1115], ["C", 0.8333, 0.0, 0.1115], ["C", 0.6667, 0.1667, 0.1115], ["C", 0.8333, 0.5, 0.1115], ["C", 0.0, 0.8333, 0.1115], ["C", 0.0, 0.3333, 0.1115], ["Si", 0.1667, 0.6667, 0.1486], ["Si", 0.3333, 0.0, 0.1486], ["Si", 0.1667, 0.1667, 0.1486], ["Si", 0.3333, 0.5, 0.1486], ["Si", 0.5, 0.8333, 0.1486], ["Si", 0.5, 0.3333, 0.1486], ["Si", 0.6667, 0.6667, 0.1486], ["Si", 0.8333, 0.0, 0.1486], ["Si", 0.6667, 0.1667, 0.1486], ["Si", 0.8333, 0.5, 0.1486], ["Si", 0.0, 0.8333, 0.1486], ["Si", 0.0, 0.3333, 0.1486], ["C", 1.0, 0.5, 0.1609], ["C", 0.1667, 0.8333, 0.1609], ["C", 0.0, 0.0, 0.1609], ["C", 0.1667, 0.3333, 0.1609], ["C", 0.3333, 0.6667, 0.1609], ["C", 0.3333, 0.1667, 0.1609], ["C", 0.5, 0.5, 0.1609], ["C", 0.6667, 0.8333, 0.1609], ["C", 0.5, 1.0, 0.1609], ["C", 0.6667, 0.3333, 0.1609], ["C", 0.8333, 0.6667, 0.1609], ["C", 0.8333, 0.1667, 0.1609], ["Si", 1.0, 0.5, 0.1982], ["Si", 0.1667, 0.8333, 0.1982], ["Si", 0.0, 0.0, 0.1982], ["Si", 0.1667, 0.3333, 0.1982], ["Si", 0.3333, 0.6667, 0.1982], ["Si", 0.3333, 0.1667, 0.1982], ["Si", 0.5, 0.5, 0.1982], ["Si", 0.6667, 0.8333, 0.1982], ["Si", 0.5, 1.0, 0.1982], ["Si", 0.6667, 0.3333, 0.1982], ["Si", 0.8333, 0.6667, 0.1982], ["Si", 0.8333, 0.1667, 0.1982], ["C", 0.1667, 0.6667, 0.2106], ["C", 0.3333, 0.0, 0.2106], ["C", 0.1667, 0.1667, 0.2106], ["C", 0.3333, 0.5, 0.2106], ["C", 0.5, 0.8333, 0.2106], ["C", 0.5, 0.3333, 0.2106], ["C", 0.6667, 0.6667, 0.2106], ["C", 0.8333, 0.0, 0.2106], ["C", 0.6667, 0.1667, 0.2106], ["C", 0.8333, 0.5, 0.2106], ["C", 0.0, 0.8333, 0.2106], ["C", 0.0, 0.3333, 0.2106], ["H", 0.1667, 0.6667, 0.2316], ["H", 0.3333, 0.0, 0.2316], ["H", 0.1667, 0.1667, 0.2316], ["H", 0.3333, 0.5, 0.2316], ["H", 0.5, 0.8333, 0.2316], ["H", 0.5, 0.3333, 0.2316], ["H", 0.6667, 0.6667, 0.2316], ["H", 0.8333, 0.0, 0.2316], ["H", 0.6667, 0.1667, 0.2316], ["H", 0.8333, 0.5, 0.2316], ["H", 0.0, 0.8333, 0.2316], ["H", 0.0, 0.3333, 0.2316], ["Sr", 0.9591, 0.5094, 0.6574], ["Sr", 0.5109, 0.2248, 0.9377], ["O", 0.1888, 0.504, 0.8088], ["O", 0.2631, 0.4657, 0.6832], ["Sr", 0.5517, 0.3541, 0.7995], ["Sr", 0.6083, 0.0172, 0.7794], ["O", 0.4851, 0.9925, 0.6206], ["O", 0.1663, 0.8357, 0.9666], ["Sr", 0.9904, 0.3552, 0.599], ["Sr", 0.4011, 0.3979, 0.7144], ["O", 0.467, 0.7669, 0.7969], ["O", 0.1677, 0.7593, 0.6876], ["Sr", 0.6679, 0.4686, 0.6038], ["O", 0.9964, 0.5317, 0.5721], ["Sc", 0.2973, 0.7184, 0.7705], ["O", 0.3478, 0.5942, 0.7455], ["O", 0.4335, 0.5811, 0.9085], ["Sc", 0.5024, 0.7679, 0.886], ["Sc", 0.1378, 0.9987, 0.9424], ["O", 0.6366, 0.6204, 0.7108], ["O", 0.4649, 0.3951, 0.7592], ["O", 0.8943, 0.415, 0.7008], ["O", 0.1544, 0.0103, 0.8673], ["Sc", 0.3408, 0.8337, 0.5942], ["O", 0.4072, 0.8946, 0.7479], ["O", 0.6697, 0.7283, 0.8783], ["Sr", 0.2671, 0.9548, 0.7188], ["O", 0.5124, 0.9086, 0.9119], ["O", 0.2662, 0.1611, 0.6858], ["O", 0.6807, 0.8382, 0.9661], ["O", 0.1349, 0.3098, 0.6302], ["Sr", 0.6209, 0.609, 0.6604], ["O", 0.5931, 0.7687, 0.6296], ["Sr", 0.2285, 0.3572, 0.7713], ["O", 0.9513, 0.1108, 0.6747], ["O", 0.489, 0.4869, 0.9656], ["Sr", 0.6103, 0.6498, 0.762], ["O", 0.1637, 0.981, 0.6328], ["O", 0.5057, 0.9825, 0.5689], ["O", 0.5186, 0.5287, 0.5731], ["Sr", 0.8454, 0.0379, 0.9372], ["O", 0.5773, 0.9785, 0.6847], ["Sc", 0.4704, 0.4859, 0.8775], ["O", 0.9708, 0.8247, 0.9248], ["Sr", 0.3504, 0.5143, 0.6085], ["O", 0.4974, 0.0173, 0.9672], ["Sr", 0.3578, 0.9666, 0.8787], ["Sr", 0.843, 0.5827, 0.7248], ["Sc", 0.2247, 0.1829, 0.89], ["O", 0.7367, 0.9331, 0.7479], ["O", 0.8337, 0.185, 0.9678], ["O", 0.3563, 0.1725, 0.5725], ["Sr", 0.6765, 0.6632, 0.9358], ["O", 0.8328, 0.6363, 0.9669], ["O", 0.1124, 0.1592, 0.9221], ["Sc", 0.3048, 0.73, 0.831], ["O", 0.0798, 0.6265, 0.7551], ["O", 0.3098, 0.0089, 0.9225], ["Sr", 0.5373, 0.8077, 0.7179], ["O", 0.8188, 0.6729, 0.5729], ["O", 0.2362, 0.3428, 0.8685], ["O", 0.4464, 0.3067, 0.8951], ["O", 0.195, 0.8496, 0.5714], ["O", 0.2797, 0.2583, 0.8097], ["Sr", 0.11, 0.5317, 0.8842], ["Sc", 0.6336, 0.1481, 0.5937], ["Sr", 0.3618, 0.7906, 0.6571], ["Sr", 0.1472, 0.5491, 0.7144], ["O", 0.5156, 0.4953, 0.8358], ["O", 0.4726, 0.3926, 0.6349], ["O", 0.3161, 0.1651, 0.9678], ["Sr", 0.6199, 0.7547, 0.8318], ["O", 0.968, 0.9777, 0.5729], ["Sc", 0.0224, 0.7711, 0.7735], ["O", 0.1985, 0.6751, 0.922], ["Sc", 0.0015, 0.647, 0.9386], ["O", 0.6655, 0.3148, 0.5708], ["Sc", 0.9461, 0.9943, 0.7527], ["O", 0.1969, 0.8047, 0.7984], ["O", 0.0153, 0.5052, 0.9666], ["Sr", 0.6967, 0.8117, 0.5866], ["O", 0.7596, 0.2724, 0.624], ["Sr", 0.9394, 0.4562, 0.7923], ["O", 0.9999, 0.0098, 0.9692], ["O", 0.9827, 0.9327, 0.7877], ["Sc", 0.1598, 0.2672, 0.6666], ["Sc", 0.2929, 0.4205, 0.8319], ["O", 0.0178, 0.8621, 0.7367], ["O", 0.3642, 0.687, 0.5718], ["Sr", 0.1675, 0.1431, 0.5995], ["Sr", 0.2627, 0.4734, 0.9431], ["O", 0.1741, 0.3438, 0.5729], ["Sr", 0.9483, 0.7608, 0.8803], ["O", 0.9092, 0.5501, 0.9054], ["O", 0.4904, 0.884, 0.8512], ["Sr", 0.0308, 0.9071, 0.6707], ["O", 0.164, 0.7321, 0.8568], ["O", 0.7085, 0.2558, 0.7934], ["O", 0.3478, 0.6901, 0.9677], ["O", 0.0341, 0.2002, 0.7426], ["Sr", 0.8411, 0.1702, 0.7107], ["Sr", 0.1681, 0.011, 0.8206], ["Sr", 0.0194, 0.7557, 0.6052], ["O", 0.8053, 0.1439, 0.5732], ["O", 0.8191, 0.6056, 0.7769], ["O", 0.2064, 0.6785, 0.6206], ["Sr", 0.7227, 0.0353, 0.6474], ["Sc", 0.3569, 0.852, 0.9406], ["O", 0.8505, 0.6468, 0.6439], ["Sr", 0.4085, 0.1515, 0.6477], ["O", 0.3664, 0.6132, 0.8558]]}, "structure_after_r2scan": {"lattice_angstrom": [[9.228, 5.328, 0.0], [-9.228, 5.328, 0.0], [0.0, 0.0, 50.821]], "sites_fractional": [["Si", 0.0004, 0.5047, 0.5412], ["Si", 0.1735, 0.8364, 0.5396], ["Si", 0.9997, 0.9962, 0.5409], ["Si", 0.1689, 0.3322, 0.5413], ["Si", 0.3368, 0.6651, 0.5396], ["Si", 0.3405, 0.1686, 0.541], ["Si", 0.5005, 0.5016, 0.5411], ["Si", 0.6662, 0.8337, 0.5284], ["Si", 0.5016, 0.9999, 0.5369], ["Si", 0.6671, 0.3321, 0.5391], ["Si", 0.836, 0.6673, 0.5406], ["Si", 0.8283, 0.1639, 0.5405], ["C", 0.1701, 0.6673, 0.5275], ["C", 0.3362, 0.0017, 0.5263], ["C", 0.1675, 0.1645, 0.5285], ["C", 0.3342, 0.4986, 0.5275], ["C", 0.4986, 0.8318, 0.5249], ["C", 0.5028, 0.3371, 0.5274], ["C", 0.6684, 0.6668, 0.5268], ["C", 0.8352, 0.0015, 0.5268], ["C", 0.6678, 0.1666, 0.5261], ["C", 0.8333, 0.5009, 0.5274], ["C", 0.0026, 0.8325, 0.5278], ["C", 0.9991, 0.3325, 0.5291], ["Si", 0.1668, 0.666, 0.4903], ["Si", 0.3335, 0.0009, 0.4898], ["Si", 0.1673, 0.166, 0.4909], ["Si", 0.3326, 0.4986, 0.4904], ["Si", 0.498, 0.8326, 0.488], ["Si", 0.4997, 0.3338, 0.4904], ["Si", 0.6667, 0.6648, 0.4889], ["Si", 0.8353, 0.0021, 0.4889], ["Si", 0.6672, 0.1677, 0.4895], ["Si", 0.8338, 0.5005, 0.4903], ["Si", 0.0013, 0.8331, 0.4904], ["Si", 0.9995, 0.3335, 0.491], ["C", 0.1667, 0.5, 0.4774], ["C", 0.3333, 0.8333, 0.4774], ["C", 0.1667, 1.0, 0.4774], ["C", 0.3333, 0.3333, 0.4774], ["C", 0.5, 0.6667, 0.4774], ["C", 0.5, 0.1667, 0.4774], ["C", 0.6667, 0.5, 0.4774], ["C", 0.8333, 0.8333, 0.4774], ["C", 0.6667, 1.0, 0.4774], ["C", 0.8333, 0.3333, 0.4774], ["C", 0.0, 0.6667, 0.4774], ["C", 0.0, 0.1667, 0.4774], ["Si", 0.1667, 0.5, 0.4401], ["Si", 0.3333, 0.8333, 0.4401], ["Si", 0.1667, 1.0, 0.4401], ["Si", 0.3333, 0.3333, 0.4401], ["Si", 0.5, 0.6667, 0.4401], ["Si", 0.5, 0.1667, 0.4401], ["Si", 0.6667, 0.5, 0.4401], ["Si", 0.8333, 0.8333, 0.4401], ["Si", 0.6667, 1.0, 0.4401], ["Si", 0.8333, 0.3333, 0.4401], ["Si", 0.0, 0.6667, 0.4401], ["Si", 0.0, 0.1667, 0.4401], ["C", 0.1667, 0.6667, 0.4277], ["C", 0.3333, 0.0, 0.4277], ["C", 0.1667, 0.1667, 0.4277], ["C", 0.3333, 0.5, 0.4277], ["C", 0.5, 0.8333, 0.4277], ["C", 0.5, 0.3333, 0.4277], ["C", 0.6667, 0.6667, 0.4277], ["C", 0.8333, 0.0, 0.4277], ["C", 0.6667, 0.1667, 0.4277], ["C", 0.8333, 0.5, 0.4277], ["C", 0.0, 0.8333, 0.4277], ["C", 0.0, 0.3333, 0.4277], ["Si", 0.1667, 0.6667, 0.3906], ["Si", 0.3333, 0.0, 0.3906], ["Si", 0.1667, 0.1667, 0.3906], ["Si", 0.3333, 0.5, 0.3906], ["Si", 0.5, 0.8333, 0.3906], ["Si", 0.5, 0.3333, 0.3906], ["Si", 0.6667, 0.6667, 0.3906], ["Si", 0.8333, 0.0, 0.3906], ["Si", 0.6667, 0.1667, 0.3906], ["Si", 0.8333, 0.5, 0.3906], ["Si", 0.0, 0.8333, 0.3906], ["Si", 0.0, 0.3333, 0.3906], ["C", 1.0, 0.5, 0.3783], ["C", 0.1667, 0.8333, 0.3783], ["C", 0.0, 0.0, 0.3783], ["C", 0.1667, 0.3333, 0.3783], ["C", 0.3333, 0.6667, 0.3783], ["C", 0.3333, 0.1667, 0.3783], ["C", 0.5, 0.5, 0.3783], ["C", 0.6667, 0.8333, 0.3783], ["C", 0.5, 1.0, 0.3783], ["C", 0.6667, 0.3333, 0.3783], ["C", 0.8333, 0.6667, 0.3783], ["C", 0.8333, 0.1667, 0.3783], ["Si", 1.0, 0.5, 0.3411], ["Si", 0.1667, 0.8333, 0.3411], ["Si", 0.0, 0.0, 0.3411], ["Si", 0.1667, 0.3333, 0.3411], ["Si", 0.3333, 0.6667, 0.3411], ["Si", 0.3333, 0.1667, 0.3411], ["Si", 0.5, 0.5, 0.3411], ["Si", 0.6667, 0.8333, 0.3411], ["Si", 0.5, 1.0, 0.3411], ["Si", 0.6667, 0.3333, 0.3411], ["Si", 0.8333, 0.6667, 0.3411], ["Si", 0.8333, 0.1667, 0.3411], ["C", 0.1667, 0.6667, 0.3286], ["C", 0.3333, 0.0, 0.3286], ["C", 0.1667, 0.1667, 0.3286], ["C", 0.3333, 0.5, 0.3286], ["C", 0.5, 0.8333, 0.3286], ["C", 0.5, 0.3333, 0.3286], ["C", 0.6667, 0.6667, 0.3286], ["C", 0.8333, 0.0, 0.3286], ["C", 0.6667, 0.1667, 0.3286], ["C", 0.8333, 0.5, 0.3286], ["C", 0.0, 0.8333, 0.3286], ["C", 0.0, 0.3333, 0.3286], ["H", 0.1667, 0.6667, 0.3076], ["H", 0.3333, 0.0, 0.3076], ["H", 0.1667, 0.1667, 0.3076], ["H", 0.3333, 0.5, 0.3076], ["H", 0.5, 0.8333, 0.3076], ["H", 0.5, 0.3333, 0.3076], ["H", 0.6667, 0.6667, 0.3076], ["H", 0.8333, 0.0, 0.3076], ["H", 0.6667, 0.1667, 0.3076], ["H", 0.8333, 0.5, 0.3076], ["H", 0.0, 0.8333, 0.3076], ["H", 0.0, 0.3333, 0.3076], ["Si", 0.0045, 0.5034, 0.9977], ["Si", 0.1664, 0.835, 0.9987], ["Si", 0.9947, 0.9992, 0.0004], ["Si", 0.165, 0.3317, 0.0077], ["Si", 0.3338, 0.668, 0.9986], ["Si", 0.3299, 0.165, 0.9992], ["Si", 0.5059, 0.5004, 0.9983], ["Si", 0.6675, 0.834, 0.9976], ["Si", 0.4956, 0.9997, 0.9987], ["Si", 0.6688, 0.3336, 0.0073], ["Si", 0.8331, 0.6649, 0.9986], ["Si", 0.8325, 0.1673, 0.9985], ["C", 0.1679, 0.6683, 0.0117], ["C", 0.3314, 0.0008, 0.0122], ["C", 0.1655, 0.1652, 0.0133], ["C", 0.3357, 0.4997, 0.0113], ["C", 0.5004, 0.8342, 0.0112], ["C", 0.4994, 0.3321, 0.0121], ["C", 0.6673, 0.6668, 0.0115], ["C", 0.8304, 0.0008, 0.0122], ["C", 0.6651, 0.1647, 0.0122], ["C", 0.8365, 0.5003, 0.0124], ["C", 0.9988, 0.8326, 0.0118], ["C", 0.9992, 0.3349, 0.012], ["Si", 0.1672, 0.6677, 0.0487], ["Si", 0.3326, 0.9994, 0.049], ["Si", 0.1661, 0.1651, 0.0504], ["Si", 0.3346, 0.5012, 0.0497], ["Si", 0.4998, 0.8337, 0.0485], ["Si", 0.4997, 0.3329, 0.05], ["Si", 0.6673, 0.6674, 0.0486], ["Si", 0.832, 0.9993, 0.049], ["Si", 0.6658, 0.1648, 0.0499], ["Si", 0.8349, 0.5012, 0.0499], ["Si", 0.9992, 0.8328, 0.0489], ["Si", 0.9993, 0.3335, 0.0499], ["C", 0.1667, 0.5, 0.0618], ["C", 0.3333, 0.8333, 0.0618], ["C", 0.1667, 1.0, 0.0618], ["C", 0.3333, 0.3333, 0.0618], ["C", 0.5, 0.6667, 0.0618], ["C", 0.5, 0.1667, 0.0618], ["C", 0.6667, 0.5, 0.0618], ["C", 0.8333, 0.8333, 0.0618], ["C", 0.6667, 1.0, 0.0618], ["C", 0.8333, 0.3333, 0.0618], ["C", 0.0, 0.6667, 0.0618], ["C", 0.0, 0.1667, 0.0618], ["Si", 0.1667, 0.5, 0.0991], ["Si", 0.3333, 0.8333, 0.0991], ["Si", 0.1667, 1.0, 0.0991], ["Si", 0.3333, 0.3333, 0.0991], ["Si", 0.5, 0.6667, 0.0991], ["Si", 0.5, 0.1667, 0.0991], ["Si", 0.6667, 0.5, 0.0991], ["Si", 0.8333, 0.8333, 0.0991], ["Si", 0.6667, 1.0, 0.0991], ["Si", 0.8333, 0.3333, 0.0991], ["Si", 0.0, 0.6667, 0.0991], ["Si", 0.0, 0.1667, 0.0991], ["C", 0.1667, 0.6667, 0.1115], ["C", 0.3333, 0.0, 0.1115], ["C", 0.1667, 0.1667, 0.1115], ["C", 0.3333, 0.5, 0.1115], ["C", 0.5, 0.8333, 0.1115], ["C", 0.5, 0.3333, 0.1115], ["C", 0.6667, 0.6667, 0.1115], ["C", 0.8333, 0.0, 0.1115], ["C", 0.6667, 0.1667, 0.1115], ["C", 0.8333, 0.5, 0.1115], ["C", 0.0, 0.8333, 0.1115], ["C", 0.0, 0.3333, 0.1115], ["Si", 0.1667, 0.6667, 0.1486], ["Si", 0.3333, 0.0, 0.1486], ["Si", 0.1667, 0.1667, 0.1486], ["Si", 0.3333, 0.5, 0.1486], ["Si", 0.5, 0.8333, 0.1486], ["Si", 0.5, 0.3333, 0.1486], ["Si", 0.6667, 0.6667, 0.1486], ["Si", 0.8333, 0.0, 0.1486], ["Si", 0.6667, 0.1667, 0.1486], ["Si", 0.8333, 0.5, 0.1486], ["Si", 0.0, 0.8333, 0.1486], ["Si", 0.0, 0.3333, 0.1486], ["C", 1.0, 0.5, 0.1609], ["C", 0.1667, 0.8333, 0.1609], ["C", 0.0, 0.0, 0.1609], ["C", 0.1667, 0.3333, 0.1609], ["C", 0.3333, 0.6667, 0.1609], ["C", 0.3333, 0.1667, 0.1609], ["C", 0.5, 0.5, 0.1609], ["C", 0.6667, 0.8333, 0.1609], ["C", 0.5, 1.0, 0.1609], ["C", 0.6667, 0.3333, 0.1609], ["C", 0.8333, 0.6667, 0.1609], ["C", 0.8333, 0.1667, 0.1609], ["Si", 1.0, 0.5, 0.1982], ["Si", 0.1667, 0.8333, 0.1982], ["Si", 0.0, 0.0, 0.1982], ["Si", 0.1667, 0.3333, 0.1982], ["Si", 0.3333, 0.6667, 0.1982], ["Si", 0.3333, 0.1667, 0.1982], ["Si", 0.5, 0.5, 0.1982], ["Si", 0.6667, 0.8333, 0.1982], ["Si", 0.5, 1.0, 0.1982], ["Si", 0.6667, 0.3333, 0.1982], ["Si", 0.8333, 0.6667, 0.1982], ["Si", 0.8333, 0.1667, 0.1982], ["C", 0.1667, 0.6667, 0.2106], ["C", 0.3333, 0.0, 0.2106], ["C", 0.1667, 0.1667, 0.2106], ["C", 0.3333, 0.5, 0.2106], ["C", 0.5, 0.8333, 0.2106], ["C", 0.5, 0.3333, 0.2106], ["C", 0.6667, 0.6667, 0.2106], ["C", 0.8333, 0.0, 0.2106], ["C", 0.6667, 0.1667, 0.2106], ["C", 0.8333, 0.5, 0.2106], ["C", 0.0, 0.8333, 0.2106], ["C", 0.0, 0.3333, 0.2106], ["H", 0.1667, 0.6667, 0.2316], ["H", 0.3333, 0.0, 0.2316], ["H", 0.1667, 0.1667, 0.2316], ["H", 0.3333, 0.5, 0.2316], ["H", 0.5, 0.8333, 0.2316], ["H", 0.5, 0.3333, 0.2316], ["H", 0.6667, 0.6667, 0.2316], ["H", 0.8333, 0.0, 0.2316], ["H", 0.6667, 0.1667, 0.2316], ["H", 0.8333, 0.5, 0.2316], ["H", 0.0, 0.8333, 0.2316], ["H", 0.0, 0.3333, 0.2316], ["Sr", 0.9034, 0.4514, 0.6603], ["Sr", 0.517, 0.2233, 0.9374], ["O", 0.1841, 0.4999, 0.8099], ["O", 0.1498, 0.401, 0.6889], ["Sr", 0.5545, 0.3693, 0.7988], ["Sr", 0.5894, 0.0186, 0.7796], ["O", 0.4823, 0.9961, 0.6194], ["O", 0.1704, 0.8413, 0.9664], ["Sr", 0.9911, 0.3389, 0.5995], ["Sr", 0.3584, 0.4083, 0.7138], ["O", 0.4585, 0.761, 0.7959], ["O", 0.1379, 0.7711, 0.6911], ["Sr", 0.6597, 0.4695, 0.6028], ["O", 0.997, 0.5196, 0.5726], ["Sc", 0.2777, 0.7177, 0.7716], ["O", 0.3257, 0.5965, 0.7444], ["O", 0.3824, 0.5908, 0.9078], ["Sc", 0.4937, 0.7763, 0.8861], ["Sc", 0.1364, 0.9995, 0.9426], ["O", 0.5992, 0.6225, 0.709], ["O", 0.4725, 0.4085, 0.756], ["O", 0.8471, 0.3998, 0.7058], ["O", 0.1428, 0.0002, 0.868], ["Sc", 0.3457, 0.8336, 0.5932], ["O", 0.3807, 0.8946, 0.749], ["O", 0.6495, 0.7216, 0.8812], ["Sr", 0.2405, 0.9711, 0.7213], ["O", 0.5127, 0.9151, 0.9138], ["O", 0.2535, 0.166, 0.6862], ["O", 0.6755, 0.8336, 0.9659], ["O", 0.1326, 0.2848, 0.6303], ["Sr", 0.6264, 0.6136, 0.6601], ["O", 0.6208, 0.7739, 0.6281], ["Sr", 0.2259, 0.3634, 0.7721], ["O", 0.9159, 0.0732, 0.675], ["O", 0.5059, 0.4862, 0.9669], ["Sr", 0.5793, 0.6644, 0.7618], ["O", 0.1747, 0.9508, 0.6351], ["O", 0.5085, 0.9826, 0.5685], ["O", 0.5181, 0.5274, 0.5727], ["Sr", 0.8424, 0.034, 0.937], ["O", 0.5215, 0.9697, 0.682], ["Sc", 0.4535, 0.496, 0.8797], ["O", 0.9646, 0.8289, 0.9248], ["Sr", 0.3462, 0.5109, 0.608], ["O", 0.4885, 0.0073, 0.967], ["Sr", 0.3048, 0.9154, 0.8828], ["Sr", 0.7485, 0.5168, 0.7327], ["Sc", 0.2288, 0.1728, 0.8928], ["O", 0.7244, 0.9434, 0.7482], ["O", 0.8296, 0.1826, 0.9676], ["O", 0.3585, 0.1715, 0.5723], ["Sr", 0.6771, 0.6588, 0.9354], ["O", 0.8341, 0.6442, 0.9674], ["O", 0.1063, 0.1645, 0.9225], ["Sc", 0.2816, 0.713, 0.8318], ["O", 0.0548, 0.6097, 0.7606], ["O", 0.3023, 0.0615, 0.917], ["Sr", 0.5161, 0.8251, 0.7169], ["O", 0.8225, 0.6711, 0.5725], ["O", 0.2405, 0.3309, 0.8689], ["O", 0.4441, 0.3588, 0.9068], ["O", 0.1924, 0.8466, 0.5716], ["O", 0.2811, 0.2606, 0.8086], ["Sr", 0.1186, 0.5256, 0.8898], ["Sc", 0.6338, 0.1476, 0.5935], ["Sr", 0.3038, 0.8218, 0.6557], ["Sr", 0.1073, 0.5663, 0.7166], ["O", 0.5107, 0.4942, 0.8376], ["O", 0.4776, 0.3976, 0.6362], ["O", 0.3176, 0.1719, 0.9677], ["Sr", 0.6065, 0.7495, 0.8323], ["O", 0.9717, 0.9815, 0.5724], ["Sc", 0.9944, 0.756, 0.7763], ["O", 0.1961, 0.7304, 0.9188], ["Sc", 0.9977, 0.6544, 0.9397], ["O", 0.6672, 0.3156, 0.571], ["Sc", 0.9276, 0.9842, 0.7576], ["O", 0.1846, 0.7989, 0.8008], ["O", 0.008, 0.5093, 0.9664], ["Sr", 0.7087, 0.8196, 0.5855], ["O", 0.7595, 0.2649, 0.6252], ["Sr", 0.933, 0.4559, 0.7991], ["O", 0.0013, 0.0153, 0.9692], ["O", 0.9555, 0.9181, 0.7928], ["Sc", 0.1203, 0.2326, 0.6676], ["Sc", 0.2907, 0.4141, 0.8329], ["O", 0.9977, 0.8562, 0.7421], ["O", 0.3679, 0.6867, 0.5711], ["Sr", 0.1713, 0.1219, 0.6004], ["Sr", 0.2884, 0.4108, 0.9421], ["O", 0.1758, 0.3346, 0.5731], ["Sr", 0.9353, 0.744, 0.8807], ["O", 0.8996, 0.5422, 0.9084], ["O", 0.4648, 0.8763, 0.8526], ["Sr", 0.0013, 0.8694, 0.6689], ["O", 0.1294, 0.6913, 0.8572], ["O", 0.702, 0.2597, 0.7927], ["O", 0.3364, 0.6596, 0.9669], ["O", 0.0416, 0.1849, 0.746], ["Sr", 0.8739, 0.1832, 0.7138], ["Sr", 0.1634, 0.0137, 0.8215], ["Sr", 0.0158, 0.7171, 0.6043], ["O", 0.8042, 0.1408, 0.5729], ["O", 0.7897, 0.5963, 0.7807], ["O", 0.2179, 0.6689, 0.6185], ["Sr", 0.6905, 0.012, 0.6484], ["Sc", 0.3655, 0.8255, 0.9428], ["O", 0.8487, 0.6284, 0.6441], ["Sr", 0.4125, 0.1625, 0.6514], ["O", 0.3591, 0.6076, 0.8557]]}, "definitions": "The barrier for holes is the channel's valence edge less the insulator's, and that for electrons is the insulator's conduction edge less the channel's. By our own rule, the glass's valence edge passes over one filled level for every 20 anions, which in oxides usually puts it 0.2 to 0.7 eV under the highest, and with nitrogen can put it further. Its conduction edge passes over up to as many empty levels that are spread over fewer than ten atoms.", "run_times": ["r²SCAN and HSE06 on the channel's crystal (8 atoms): 8 s on 16 vCPUs (Intel Xeon).", "melt, quench and vibrations of the glass with PET-MAD, 6 runs (101 atoms): 1,729 to 1,789 s each on 4 vCPUs (AMD EPYC).", "r²SCAN relaxation of the glass in the DFT code, 6 runs (101 atoms): 144 to 519 s each on 16 vCPUs (AMD EPYC, Intel Xeon).", "levels of the glass in the DFT code, once with HSE06 and twice with dielectric-dependent PBE0, 6 runs (101 atoms): 299 to 810 s each on 16 vCPUs (AMD EPYC, Intel Xeon).", "melt and quench of the insulator on the channel with PET-MAD, 10 runs (279 atoms): 1,372 to 1,769 s each on 16 vCPUs (AMD EPYC).", "r²SCAN relaxation of the stack in the DFT code, 10 runs (375 atoms): 233 to 799 s each on 16 vCPUs (Intel Xeon)."]}